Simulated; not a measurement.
{"material": "amorphous Al₅₀Si₂₄Zr₁₄Hf₁₂ oxynitride with 9% N", "nominal_atomic_percent": {"Al": 18.69, "Hf": 4.49, "N": 5.64, "O": 56.98, "Si": 8.97, "Zr": 5.23}, "how_its_cells_were_made": "The learned potential PET-MAD-S 1.6 cooled 6 melts of about 100 atoms (starting temperature 3600 to 4000 K) at 80 to 89 K/ps, with its pressure corrected to DFT's, to 45% of their starting temperature, and then to 300 K in a few ps. VASP, in r²SCAN+rVV10 without spin, then relaxed each glass's atoms and volume at 0 K. Springs kept the hot anions from pairing. So fast a quench leaves more disorder than a real glass has, and the composition may really crystallise or unmix.", "cells": 6, "density": {"method": "The volume that VASP's r²SCAN+rVV10 gave after the learned potential's quench.", "known_error": "It was 4% from the measured density (root mean square) in 45 oxide glasses and dense films.", "g_per_cm3": 4.14}, "thermal_conductivity": {"method": "Calculated by the harmonic theory of Allen and Feldman, in r²SCAN+rVV10 without spin, by our plane-wave PAW DFT code. That relaxed each cell's atoms again at its volume, to 0.003 eV/Å, and found its force constants by perturbation theory, at 500 eV and Γ. They were interpolated to 4×4×4 wavevectors, with the long-ranged forces of the Born charges. A mode's diffusivity sums its couplings to the others by the heat flux, and we gave that sum's delta function a Gaussian's standard deviation of 1.4 to 1.5 meV, which is four spacings of the lower half of the modes. The modes have Bose–Einstein statistics, and the structure is frozen at every temperature. Anharmonicity, the long free paths of sound waves, any electrons' heat and a film's interfaces are left out.", "known_error": "It usually reads low, and it failed its check on films. For about 55 bulk oxide glasses at room temperature, it gave a median 0.8 of the measured value, and 0.65 to 1.1 for eight in ten. About a quarter of those were measured as diffusivities, which we multiplied by our own heat capacities. For 19 oxide and nitride films the median was 0.8 too, but that range was 0.5 to 1.6, and it predicted the changes between one laboratory's films no better than assuming none. In–Zn and In–Ga–Zn oxides read 0.45 to 0.75, and no oxide of Hf or Zr could be checked. Other temperatures are nearly unchecked, and the cold values can be much lower still, as Si₃N₄'s was at 100 K.", "numerical_tests": "In tests on three to fourteen oxide cells each, other k-points, a higher cutoff or HSE06 moved the value at 300 K by under 2%. Twice the atoms moved Al₂O₃'s by 2%, and SiO₂'s by −1 ± 8%. VASP's force constants, with our own sum, agreed within 3% in two cells.", "cautions": ["Some of these results are doubtful; see the notes after them."], "at_300_k_w_per_m_k": 0.937, "its_standard_error_over_the_cells": 0.02, "by_cell_at_300_k_w_per_m_k": {"1": 0.866, "2": 0.897, "3": 0.917, "4": 0.928, "5": 1.0, "6": 1.01}, "thermal_diffusivity_at_300_k_mm2_per_s": 0.417, "by_temperature_w_per_m_k": {"100 K": 0.41, "150 K": 0.603, "200 K": 0.749, "250 K": 0.857, "300 K": 0.937, "400 K": 1.04, "500 K": 1.1, "600 K": 1.14}, "notes_on_the_results": {"cautions": ["In cell 6, some interpolated modes away from Γ are imaginary, and are left out."]}}, "minimum_thermal_conductivity": {"method": "Cahill and Pohl's formula, for comparison, with the speeds of sound from Voigt's averages of VASP's r²SCAN+rVV10 elastic constants. For those a learned potential proposed how the ions follow a strain.", "known_error": "For about 75 oxides and nitrides, the value at 300 K was a median 1.0 times the measured one, and 0.7 to 1.6 for eight in ten. Such cells' Young's moduli average about a fifth under the measured ones, so the speeds are probably a tenth low.", "longitudinal_and_transverse_speeds_km_per_s": [6.2, 3.36], "at_300_k_w_per_m_k": 1.1, "at_high_temperature_w_per_m_k": 1.4}, "thermodynamics": {"method": "Our harmonic sums over the same r²SCAN+rVV10 modes of our DFT code, at constant volume.", "known_error": "They weren't checked against measurements. They leave out anharmonicity, expansion, the glass transition and the configurational entropy.", "heat_capacity_j_per_g_k": {"100 K": 0.184, "150 K": 0.3, "200 K": 0.399, "250 K": 0.479, "300 K": 0.543, "400 K": 0.632, "500 K": 0.688, "600 K": 0.723}, "vibrational_entropy_at_300_k_j_per_k_and_mole_of_atoms": 15.1, "zero_point_energy_mev_per_atom": 88.5}, "vibrations": {"method": "Our sums over the same harmonic r²SCAN+rVV10 modes and Allen–Feldman diffusivities of our DFT code, with the cells pooled. A participation ratio is 1 where all atoms share a mode's energy equally.", "known_error": "They weren't checked against measurements. In four cells of various glasses, VASP's wavenumbers agreed within about 5 cm⁻¹ (root mean square). So small a cell describes the lowest band poorly, and overstates a localised mode's participation ratio.", "columns": ["per cent of the modes", "their mean diffusivity in mm²/s", "per cent of the conductivity at 300 K", "their mean participation ratio at Γ", "per cent of the infrared intensity at Γ, by the Born charges of every cell"], "by_wavenumber_per_cm": {"0 to 100": [4.8, 0.796, 13.9, 0.2, 0.5], "100 to 200": [13.1, 0.513, 23.4, 0.35, 2.5], "200 to 300": [14.5, 0.453, 21.3, 0.44, 5.5], "300 to 400": [13.6, 0.395, 15.6, 0.45, 8.5], "400 to 500": [11.8, 0.346, 10.3, 0.41, 12.6], "500 to 600": [10.8, 0.293, 6.7, 0.35, 13.7], "600 to 700": [8.6, 0.271, 4.0, 0.29, 13.4], "700 to 800": [7.4, 0.223, 2.3, 0.22, 13.0], "800 to 900": [6.1, 0.196, 1.3, 0.16, 11.0], "900 to 1000": [4.4, 0.185, 0.7, 0.11, 8.5], "1000 to 1100": [3.4, 0.171, 0.4, 0.08, 7.1], "1100 to 1200": [1.4, 0.147, 0.1, 0.04, 3.3], "1200 to 1300": [0.1, 0.082, 0.0, 0.02, 0.2]}}, "dielectric_response": {"method": "Perturbation theory in r²SCAN+rVV10 by our DFT code, on a shifted 2×2×2 mesh, with the ions' part from the harmonic modes at Γ. One soft mode can dominate that part in a cell, so these are medians over every cell.", "known_error": "These weren't themselves checked against measurements. In 356 oxide cells both constants were a median 2% above those of a method in VASP, whose static constant erred by about 25% against measured oxides. That one was 1.6 to 1.8 times too high for five of nine films with much La or Zr, and only 0.4 to 0.6 of the four highest measured constants, those of Nb₂O₅, SrTa₂O₆, LaLuO₃ and a bismuth borate.", "electronic_dielectric_constant": 3.22, "static_dielectric_constant": 10.1, "mean_born_charges_e": {"Al": 2.85, "Hf": 4.48, "N": -2.37, "O": -1.98, "Si": 3.3, "Zr": 4.51}}, "run_times": ["r²SCAN+rVV10 relaxation, perturbation theory with a field and Allen–Feldman sums in our DFT code, 6 runs (99 to 104 atoms): 421 to 845 s each on 16 vCPUs (AMD EPYC)."]}